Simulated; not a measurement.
{"formula": "SrIr3Ga4", "space_group": "P4/mmm", "property": "Mössbauer parameters", "of": {"nucleus": "193Ir"}, "method": {"name": "r²SCAN", "program": "dft", "known_error": "These runs use's own PAW data, which differ from the ground state's."}, "notes": ["Spin–orbit coupling is left out, which can move the gradients at and beside Ir. In our tests it moved some heavy elements' by next to nothing, and Bi's in Bi₂Se₃ by over half."], "caution": "Some of these results are doubtful; see the notes after them.", "values": {"sites": {"Ir1": {"isomer_shift_mm_per_s": 1.0, "quadrupole_splitting_mm_per_s": 0.8, "Vzz_1e21_V_per_m2": 5.18, "asymmetry": 0, "Vzz_axis": "along c"}, "Ir2": {"isomer_shift_mm_per_s": 1.43, "quadrupole_splitting_mm_per_s": 0.1, "Vzz_1e21_V_per_m2": 0.63, "asymmetry": 0, "Vzz_axis": "along c (towards a neighbouring Ir)"}}, "mean_isomer_shift_mm_per_s": 1.29}, "structure": {"cell": {"a": 4.253, "c": 8.132}, "sites": [["Sr", "1a", 0, 0, 0], ["Ir", "1b", 0, 0, 0.5], ["Ir", "2h", 0.5, 0.5, 0.1523], ["Ga", "4i", 0, 0.5, 0.3256]], "relaxed_in": "r²SCAN", "starting_structure": "a calculated one from the Alexandria database"}, "ground_state": {"method": "r²SCAN", "program": "dft", "energy_above_hull_meV_per_atom": 99, "magnetic_order": "none"}, "notes_on_the_results": {"notes": ["The parameters are for atoms at rest. Velocities are for the γ ray of 73 keV. The splitting has the sign of eQVzz, for the ground level's tabulated quadrupole moment Q of +751 mb (Stone, IAEA, INDC(NDS)-0833, 2021). A site's number counts its element's sites in the structure's order.", "At Ir1, a coarser mesh of k-points changes the quadrupole splitting by 0.05 mm/s.", "At Ir2, a coarser mesh of k-points changes the quadrupole splitting by 0.02 mm/s.", "By Löwdin's projections in the DFT code, Ir1's d orbitals hold 8.19 electrons, and dxy + dx²−y² − (dxz + dyz)/2 − dz² is −0.04, with z along the axis of Vzz; Ir2's d orbitals hold 8.12 electrons, and dxy + dx²−y² − (dxz + dyz)/2 − dz² is +0.17, with z along the axis of Vzz. These counts move charge from anions to cations, so they compare only between sites with like neighbours, and to about 0.03 electron. A positive imbalance makes Vzz more positive, but uneven p orbitals, which aren't counted, often outweigh it.", "The isomer shift is against Ir metal, from the density at the nucleus by a straight line that is fitted to the measured shifts of 7 sites. So few sites make the known error itself unsure, and five of them are complex ions, which we calculated in salts of our own choice."]}, "run_times": {"this_property": ["r²SCAN single point with electric field gradients (8 atoms, 2,700 k-points): 78 s on 4 vCPUs (Intel Xeon).", "r²SCAN single point with electric field gradients on a coarser k-mesh as a check (8 atoms, 1,280 k-points): 54 s on 4 vCPUs (Intel Xeon).", "r²SCAN single point (8 atoms, 576 k-points): 14 s on 4 vCPUs (AMD EPYC).", "Together these used 9.7 vCPU-minutes."]}}